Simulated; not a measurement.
{"formula": "CuAl2", "space_group": "I4/mcm", "property": "dilute substitutional solute", "of": {"solute": "Sb"}, "method": {"name": "r²SCAN supercell, relaxed in a fixed cell and corrected for its strain", "program": "dft", "known_error": "In pure non-magnetic metals, plain r²SCAN missed 22 measured heats of solution by 0.13 eV on average and up to 0.5, 32 changes of volume by 0.6 Å³ and up to 3.8, with transition metals' the worst, and 18 bindings with a vacancy by 0.07 eV and up to 0.2, and all three heats at saturation were 0.3 to 0.7 eV too high; no compound was checked."}, "notes": ["One atom of Sb took the place of one of Al or Cu in a supercell of 48 atoms that repeats every 9.6 Å, and the atoms were relaxed in the fixed cell. Each of two unlike sites was calculated.", "No site between the atoms was calculated. Each relaxation kept its starting symmetry, so a lower form with less would have been missed. Zero-point motion and the entropy of vibrations are left out.", "In a compound the vacancy that binds most strongly may be a rare one, and the commonest may bind much less, or be repelled.", "The remaining notes are on the crystal's structure and ground state.", "A real form can lie above another if it is made at high pressure or temperature. DFT can also misrank two forms, as r²SCAN puts rutile above anatase, and hcp Co above bcc."], "caution": "Some of these results are doubtful; see the notes after them.", "structure": {"cell": {"a": 5.997, "c": 4.805}, "sites": [["Cu", "4a", 0, 0, 0.25], ["Al", "8h", 0.1594, 0.6594, 0]], "relaxed_in": "r²SCAN", "starting_structure": "a measured one from the Crystallography Open Database"}, "values": {"replaces": "Al", "heat_of_solution_from_its_element_eV": 0.92, "chemical_potential_of_the_replaced_atom_for_that_heat_from_its_element_eV": 0.0, "heat_of_solution_at_saturation_eV": 1.46, "change_of_volume_Å3_per_solute_atom": 10.0, "strongest_binding_with_a_neighbouring_vacancy_eV": 0.32, "that_vacancy_is_of": "Cu"}, "ground_state": {"method": "r²SCAN", "program": "dft", "energy_above_hull_meV_per_atom": 52, "magnetic_order": "none"}, "notes_on_the_results": {"notes": ["Its heat of solution on Al is 0.92 eV, counted from rhombohedral Sb (space group R-3m). That is for the growth of the host that favours the solute most, with a chemical potential, counted from the element at 0 K, of 0.00 eV for Al, in equilibrium with solid Cu₂Al₃ from the Materials Project. It would be 2.11 eV on Cu, in the growth that favours each. At saturation the heat on Al is 1.46 eV, with chemical potentials, counted from the elements at 0 K, of −0.54 eV for Sb and 0.00 eV for Al, in equilibrium with solid Cu₂Al₃ from the Materials Project and solid AlSb from the Materials Project. The higher that is, the less dissolves.", "Relaxing moves the nearest atoms: 4 Cu by 0.05 Å outwards on average; 3 Al by 0.10 Å outwards on average. By the cell's stress and the host's bulk modulus, each atom of Sb would swell the crystal by 10.0 Å³, or 69% of a mean atom's volume. For the fixed cell's strain, 0.03 eV has been taken off its energy there. For so large a misfit, larger cells changed the heats by up to 0.2 eV in our tests. No moment was put on the solute.", "Its binding energy with a vacancy of Cu at 2.56 Å is 0.32 eV, so they attract. There the Sb moves 0.16 Å towards the empty site. With other neighbours it is 0.26 eV for Al at 2.85 Å, 0.22 eV for Al at 3.07 Å, 0.19 eV for Al at 2.70 Å and 0.16 eV for Al at 3.19 Å, and no more for the rest. Each is counted from the solute and the vacancy in cells of their own, with every cell corrected for its strain.", "The remaining notes are on the crystal's structure and ground state.", "The crystal lies 52 meV per atom above another structure of this formula, one from the Materials Project in space group Fm-3m."]}, "run_times": {"this_property": ["Choice of a supercell: 2 s on 16 vCPUs (Intel Xeon).", "r²SCAN single point, 3 runs (6 atoms, 12×12×12 k-mesh): 9 to 13 s each on 4 vCPUs, summing to 32 s.", "r²SCAN single point, 20 runs: from 24 s (48 atoms, 3×3×3 k-mesh, spin-polarised) to 3.0 min (47 atoms, 6×6×6 k-mesh) on 16 vCPUs (AMD EPYC), summing to 24 min.", "r²SCAN relaxation in a fixed cell, 20 runs (3×3×3 k-mesh): from 16 s (47 atoms, 5 steps) to 72 s (48 atoms, 4 steps) on 16 vCPUs, summing to 11 min.", "Together these used 9.3 vCPU-hours.", "Its runs, timed or not, include those on the perfect crystal, but not any shared ones behind its elements' energies and its competing phases."]}}